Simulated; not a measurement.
{"formula": "BaMnO(BO3)", "space_group": "Pnma", "property": "orbital make-up of the electronic states", "method": {"name": "r²SCAN+U (U = 1.7 eV on Mn), with Löwdin's projections of the states", "program": "our DFT code", "known_error": "In our tests on eleven compounds of Cr to Ni, VASP's U, which acts on other orbitals than our DFT code's, gave the d states 1 to 9 points more of the valence edge, in one made the lowest empty state another band's, and moved the d states' centre up by up to 0.4 eV and the anion's p down by up to 0.6 in the five where those were compared, while another choice of orbitals often changes a share by 10 to 60% of itself."}, "notes": ["Our DFT code projects the states on free atoms' orbitals, made orthogonal by Löwdin's method, and our own script averages over energy, so counts and shares are approximate.", "A shell's centre is the mean energy of the middle 80% of its filled states, over all its element's atoms, and its marks are the means around their 10% and 90% points. Its count includes its share of the bonds, so a formally empty shell has one too.", "What a shell has below the lowest energy that is counted, as in the 2s bands of N, O and F, is left out, so its count can be short.", "Energies are from the valence-band top, and states are counted down to −12 eV, or −17 for Ba 5p. A shell may have gaps between its marks, so its centre is a mean and needn't be a level. Weight in a distant band can pull a mark far out, and the centre too.", "The U lowers the filled states of the shell that it acts on and raises the empty ones, so these figures depend on its size.", "The shares of the highest filled and the lowest empty state are means over any states that are degenerate with them. Those within 0.3 eV can differ, since a flatter band nearby can outweigh that state.", "The rest of the states lies in shells that aren't named, such as most elements' outer s, or in no orbital, as between the atoms. Most metals' empty p shells aren't projected on, so their neighbours' counts and shares take in part of that weight.", "The empty d shell of Ba is projected on for the shares, and not for the counts.", "The d shell of Ba is wide enough to take in part of the neighbours' states, so its weight in the filled states can be too high.", "These states are calculated without spin–orbit coupling, which would split Ba 5p.", "The remaining notes are on the crystal's structure and ground state.", "In our tests on oxides, the gap in r²SCAN with a U missed measured ones by 0.5 eV on average, and was about as often too wide as too narrow.", "r²SCAN+U can choose the wrong magnetic order, or give one to a crystal that really has none."], "caution": "The crystal's structure or ground state is in some doubt; see the notes after the results.", "values": {"filled_shells": {"Ba 5p": {"electrons_per_atom": 5.9, "centre_eV": -11.37, "lower_mark_eV": -11.7, "upper_mark_eV": -9.9}, "Mn 3d": {"electrons_per_atom": 4.9, "centre_eV": -3.58, "lower_mark_eV": -5.8, "upper_mark_eV": -1.1}, "B 2p": {"electrons_per_atom": 1.1, "centre_eV": -5.1, "lower_mark_eV": -6.3, "upper_mark_eV": -3.2}, "O 2p": {"electrons_per_atom": 5.1, "centre_eV": -3.38, "lower_mark_eV": -6.3, "upper_mark_eV": -1.3}}, "shares_within_0.3_eV_of_the_valence_band_top_percent": {"O 2p": 67, "Mn 3d": 28, "Ba 5d": 1, "the rest": 3}, "shares_within_0.3_eV_of_the_conduction_band_bottom_percent": {"Mn 3d": 52, "O 2p": 34, "Ba 5d": 3, "B 2p": 1, "the rest": 9}, "shares_of_the_highest_filled_state_percent": {"O 2p": 70, "Mn 3d": 27, "the rest": 3}, "shares_of_the_lowest_empty_state_percent": {"Mn 3d": 53, "O 2p": 30, "Ba 5d": 5, "B 2p": 2, "the rest": 9}, "other_spins_edge_below_the_valence_band_top_eV": 1.11, "other_spins_edge_above_the_conduction_band_bottom_eV": 1.29, "top_and_bottom_have_opposite_spins": false}, "structure": {"cell": {"a": 6.45, "b": 6.137, "c": 9.028}, "sites": [["Ba", "4c", 0.0111, 0.25, 0.3693], ["Mn", "4a", 0, 0, 0], ["B", "4c", 0.2876, 0.25, 0.7414], ["O", "4c", 0.2477, 0.25, 0.8909], ["O", "4c", 0.406, 0.25, 0.4035], ["O", "8d", 0.1924, 0.5532, 0.1666]], "relaxed_in": "r²SCAN+U (U = 1.7 eV on Mn)", "starting_structure": "a guess, made by putting other elements into another crystal's structure, and relaxing or resizing it with learned potentials"}, "ground_state": {"method": "r²SCAN+U", "program": "our DFT code", "energy_above_hull_meV_per_atom": 0, "magnetic_order": "ferromagnetic", "kind_of_order_is_decided_in_this_method": false}, "notes_on_the_results": {"notes": ["The highest energy at which Ba 5p holds most of the states is −11.04 eV, and the next band begins 3.55 eV above that.", "The remaining notes are on the crystal's structure and ground state.", "The magnetic order is undecided, since the lowest states are too close to rank with confidence.", "The gap depends on the order: in r²SCAN+U and on the same k-points, another state, with opposed spins and no net moment, has a gap that is 0.19 eV wider.", "The electrons with a U may settle in several states, and this is the lowest that a search found in this cell."]}, "run_times": {"this_property": ["Our DFT code, r²SCAN+U single point with density of states, 2 runs (28 atoms, 48 k-points, 486-point k-mesh for the density of states, spin-polarised): 76 to 81 s each on 16 vCPUs (AMD EPYC).", "Of these, the runs added for the analysis of the shells (methods run: r²SCAN+U) used 20 vCPU-minutes.", "Of these, the runs added for the analysis of the band edges (methods run: r²SCAN+U) used 22 vCPU-minutes.", "A calculation may also rest on runs that weren't added for it."]}}